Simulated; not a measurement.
{"formula": "Sc2Ge1.5Si0.5O7", "space_group": "C2/m", "property": "random alloy", "of": {"alloy": "Sc2(Ge1-xSix)2O7", "x": 0.25}, "method": {"name": "r²SCAN on a special quasirandom cell of 110 atoms, at 0 K and without the entropy of mixing; the gap is HSE06's without spin–orbit coupling, self-consistent on one k-point, plus what a dense mesh adds in the end members, and with degenerate band edges averaged", "program": "The DFT code, and icet 4.0 for the arrangement", "known_error": "In our tests on 19 crystals other than halides to which it gave over 6 eV, HSE06 missed the measured gap, mostly an edge of absorption, by 0.65 eV on average, and was usually too narrow; in 15 alloys, mostly of tetrahedral semiconductors, its bowing was 0.2 eV off on average."}, "notes": ["In our tests two codes' mixing energies differed by up to 1.3 meV per atom, which here would be 0.04 eV in the interaction parameter.", "The distances are means over each shared site's 4 nearest atoms.", "Coordinates of k are in the reciprocal axes of the conventional cell."], "caution": "Some of these results are doubtful; see the notes after them.", "structure": {"cell": {"a": 6.546, "b": 8.65, "c": 4.86, "beta": 102.66}, "sites": [["Sc", "4g", 0, 0.3093, 0], [{"Ge": 0.75, "Si": 0.25}, "4i", 0.233, 0, 0.4052], ["O", "2c", 0, 0, 0.5], ["O", "4i", 0.4071, 0, 0.7276], ["O", "8j", 0.2376, 0.1645, 0.2074]], "relaxed_in": "r²SCAN", "starting_structure": "one between the relaxed Sc2Ge2O7 and Sc2Si2O7, both begun in the structure of Sc2Ge2O7, which is a calculated one from the Open Quantum Materials Database"}, "values": {"band_gap_eV": 6.48, "band_gap_with_spin_orbit_eV": 6.48, "gap_type": null, "valence_top_at": "near k = (0.2, 0, 0.14)", "conduction_bottom_at": "zone-boundary point k = (0, 1, 0)", "least_direct_gap_eV": 6.52, "gaps_to_the_conduction_edge_at_other_points_eV": {"Γ": 6.51}, "bowing_at_this_x_eV": 0.02, "end_members_gaps_in_this_structure_eV": {"Sc2Ge2O7": 6.34, "Sc2Si2O7": 6.39}, "mixing_energy_meV_per_atom": 2.2, "interaction_parameter_eV_per_shared_site": 0.066, "formation_energy_eV_per_atom": -2.929, "density_g_per_cm3": 4.02, "volume_Å3_per_atom": 12.2, "volume_above_vegards_law_percent": -0.2, "mean_nearest_neighbour_distances_Å": {"Ge–O": 1.75, "Si–O": 1.63}}, "ground_state": {"method": "r²SCAN", "program": "dft", "energy_above_hull_meV_per_atom": 10}, "notes_on_the_results": {"notes": ["The direct and indirect gaps are too close to tell which is the smaller.", "The bowing is of the gap from near k = (0.2, 0, 0.14) to zone-boundary point k = (0, 1, 0), which is 6.50 eV in Sc2Ge2O7 and 6.43 in Sc2Si2O7.", "Among measured and predicted phases the hull is of Sc2Ge2O7 (Fd-3m) and Sc2Si2O7 (C2/m), and lies 8 meV per atom below the end members in this structure, from which the mixing energy is taken.", "The structure is the supercell's average, in Sc2Ge2O7's symmetry, and the atoms lie up to 0.36 Å from its sites. A learned potential took the relaxation's first steps, and DFT finished it.", "The formation energy is relative to hcp Sc (ferromagnetic in r²SCAN, unlike the real metal; the moments lower that metal by about 40 meV per Sc atom), diamond Ge, diamond Si and O₂ molecules."]}, "run_times": {"this_property": ["r²SCAN single point, 2 runs (11 atoms): 6 s (80 k-points, spin-polarised) and 10 s (270 k-points) on 4 vCPUs (AMD EPYC).", "r²SCAN relaxation (11 atoms, 80 k-points, 4 steps): 6 s on 4 vCPUs (AMD EPYC).", "r²SCAN single point with band energies (11 atoms, 80 k-points, bands at 147 k-points): 7 s on 16 vCPUs (AMD EPYC).", "r²SCAN single point with band energies (11 atoms, 80 k-points, bands at 31 k-points): 7 s on 4 vCPUs (AMD EPYC).", "The learned potential PET-MAD, first guess at the structure, which DFT may not use (11 atoms): 13 s on 4 vCPUs (AMD EPYC).", "r²SCAN single point, 4 runs (11 atoms): from 9 s (80 k-points) to 17 s (324 k-points) on 4 vCPUs, summing to 52 s.", "r²SCAN relaxation (11 atoms, 80 k-points, 4 steps): 13 s on 4 vCPUs (Intel Xeon).", "r²SCAN relaxation (110 atoms, 2×2×2 k-mesh, 5 steps): 1.7 min on 16 vCPUs (Intel Xeon).", "r²SCAN single point with band energies, 2 runs: 6 s (11 atoms, 80 k-points, bands at 145 k-points) and 33 s (110 atoms, 1 k-point, bands at 6 k-points) on 16 vCPUs (Intel Xeon).", "r²SCAN single point with band energies, 3 runs (11 atoms): from 6 s (10 k-points, bands at 5 k-points) to 7 s (80 k-points, bands at 11 k-points) on 4 vCPUs (Intel Xeon), summing to 19 s.", "The learned potential PET-MAD, relaxations of the shaken end members, with the choice of their supercell (110 atoms): 62 s on 4 vCPUs (AMD EPYC).", "HSE06 single point with band energies, 4 runs (11 atoms, bands at 5 k-points): from 8 s (48 k-points) to 22 s (10 k-points) on 16 vCPUs, summing to 46 s.", "icet and the learned potential PET-MAD, search for a special quasirandom structure, and its relaxation to start DFT from (110 atoms): 72 s on 4 vCPUs (AMD EPYC).", "r²SCAN+SOC single point with band energies, 2 runs (11 atoms, 10 k-points, bands at 5 k-points): 12 to 14 s each on 4 vCPUs (Intel Xeon).", "HSE06 single point with unfolded bands (110 atoms, 1 k-point, bands at 5 k-points): 40 min on 16 vCPUs (Intel Xeon).", "Together these used 12 vCPU-hours.", "Its runs, timed or not, include those on its pure end members."]}}